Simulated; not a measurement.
{"formula": "TiW3N4", "space_group": "Pm-3m", "property": "phonon-limited electrical resistivity", "method": {"name": "An attempt at harmonic phonons and their coupling to the electrons by linear response in PBEsol, with spin–orbit coupling", "program": "dft", "known_error": "In our tests on 16 heavy metals it gave 0.6 to 1.3 times the measured resistivities, and typically 0.85 times."}, "notes": ["The second relaxation has no spin–orbit coupling.", "It's in PBEsol since the DFT code's linear response in r²SCAN doesn't take spin–orbit coupling."], "values": {"resistivity_300K_microohm_cm": null}, "structure": {"cell": {"a": 4.305}, "sites": [["Ti", "1a", 0, 0, 0], ["W", "3c", 0, 0.5, 0.5], ["N", "1b", 0.5, 0.5, 0.5], ["N", "3d", 0.5, 0, 0]], "relaxed_in": "r²SCAN", "starting_structure": "an ordered model of a disordered alloy, made by putting other elements into a structure from the Materials Project or the Crystallography Open Database and relaxing it with the learned potential PET-OMat"}, "ground_state": {"method": "r²SCAN", "program": "dft", "energy_above_hull_meV_per_atom": 534, "magnetic_order": "none"}, "notes_on_the_results": {"notes": ["No value is given. In PBEsol it has an imaginary harmonic phonon, of 40.8i meV at Γ. The crystal may distort, or be held by its atoms' own motion, or the functional may be wrong. Over the three modes of that frequency, N has 90% of the atoms' mean square displacement. Of the mean square motion between N and its nearest neighbours (W and Ti), 12% is along the bonds and the rest across them. The run stops at the first phonon past about 2.5i meV, so any that it hadn't reached may be more strongly imaginary. For the linear response, the crystal was first relaxed again in PBEsol, where its volume is 1.6% smaller."]}, "run_times": {"this_property": ["PBEsol single point, 2 runs (8 atoms): 5 s (108 k-points) and 5 s (1,024 k-points) on 4 vCPUs (AMD EPYC).", "PBEsol relaxation (8 atoms, 500 k-points, 5 steps): 7 s on 4 vCPUs (AMD EPYC).", "PBEsol+SOC DFPT electron–phonon coupling with its ground state, Boltzmann resistivity and Eliashberg equations, stopped early after an imaginary phonon (8 atoms, 9×9×9 k-mesh, 3×3×3 q-mesh): 2.2 min on 60 vCPUs (Intel Xeon).", "Together these used 2.2 vCPU-hours."]}}